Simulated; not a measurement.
{"formula": "Mg2SnO4", "space_group": "Fd-3m", "property": "vacancy", "of": {"defect": "Sn vacancy", "charge": 0}, "method": {"name": "r²SCAN supercell, relaxed in a fixed cell", "program": "dft", "known_error": "In 25 pure metals the vacancy's energy was 0.3 eV from the measured one on average and up to 1.1 eV off, and five vacancies other than O's in compounds with a gap were 0.2 to 1.1 eV too low; no alloy or metallic compound was checked, and of magnetic compounds only two oxides, whose O vacancies were 0.3 and 0.9 eV too high."}, "notes": ["It is in a supercell of 84 atoms that repeats every 10.5 Å.", "In the compound the chemical potential of Sn is at most its element's, and wherever it is lower, the vacancy costs less by as much.", "Only the neutral defect was calculated, though in a crystal with a gap a charged one may cost less.", "The values leave out spin–orbit coupling.", "The remaining notes are on the crystal's structure and ground state.", "The gap in r²SCAN is typically 20 to 30% too narrow, by our tests."], "caution": "Some of these results are doubtful; see the notes after them.", "values": {"formation_energy_with_its_atom_put_in_its_element_eV": 10.54, "element_as": "grey Sn (space group Fd-3m)", "change_of_net_moment_muB": 0.0}, "structure": {"origin_choice": 2, "cell": {"a": 8.572}, "sites": [["Mg", "16c", 0, 0, 0], ["Sn", "8b", 0.375, 0.375, 0.375], ["O", "32e", 0.2424, 0.2424, 0.2424]], "relaxed_in": "r²SCAN", "starting_structure": "a calculated one from the Alexandria database"}, "ground_state": {"method": "r²SCAN", "program": "dft", "energy_above_hull_meV_per_atom": 37, "magnetic_order": "none"}, "notes_on_the_results": {"notes": ["Those differ slightly, which adds to the error of any difference between the runs, and can by itself fail a check.", "With no atom moved, it would take 14.44 eV in a run without spin, and perhaps far less with spin.", "Relaxing moves the nearest atoms: 4 O by between 1.20 Å inwards and 0.14 Å outwards. That counts only the distance from the site, and the whole move is up to 2.68 Å. The distances that shorten by 0.4 Å or more, to under 3.6 Å, are 1 O–O from 3.21 to 1.39 Å, 1 O–Sn from 5.68 to 2.83 Å, 2 Mg–O from 4.88 to 3.04 Å, 2 Mg–O from 4.88 to 3.24 Å, 2 O–O from 3.21 to 2.15 Å, 2 Mg–O from 4.88 to 3.48 Å and 5 more, which may include new bonds.", "The crystal's gap in r²SCAN is 2.73 eV, and the vacancy leaves 8.0 electrons in it, about 0.5 eV above the valence band, and 4.0 electrons in it, about 1.1 eV above the valence band. Its empty levels lie down to about 0.3 eV under the conduction band.", "A learned potential (PET-OMat) gave DFT its first guess. It also pushed the atoms around this vacancy to look for other minima, and the lowest that it reached in that way led DFT to the form that counts. Such a search can miss a still lower one. Three further starting structures for DFT had a new bond or two between the vacancy's anions, or one anion moved into the empty site. Those gave no clearly lower form. Also relaxed: the same site from the undistorted crystal, 0.55 eV higher (its largest move is O's 0.25 Å); the same site from a starting structure with bonded anions, 0.68 eV higher (its largest move is O's 0.94 Å, its shortest new contact is O–O at 1.33 Å and its highest filled level lies about 1.7 eV above the valence band); the same site from a starting structure with bonded anions, 2.42 eV higher (its largest move is O's 1.71 Å, its shortest new contact is O–O at 1.50 Å and its highest filled level lies about 2.6 eV above the valence band).", "The remaining notes are on the crystal's structure and ground state.", "The crystal lies 37 meV per atom above another structure of this formula, one from Alexandria in space group P4_122."]}, "run_times": {"this_property": ["The learned potential PET-OMat, relaxations of a supercell with a vacancy (83 atoms, 1 defect position): 71 s on 16 vCPUs (AMD EPYC).", "r²SCAN relaxation in a fixed cell, 9 runs (6 k-points): from 23 s (83 atoms, 6 steps) to 67 s (83 atoms, spin-polarised, 8 steps) on 16 vCPUs (AMD EPYC), summing to 6.0 min.", "r²SCAN single point, 10 runs (83 atoms): from 17 s (6 k-points) to 40 s (6 k-points, spin-polarised) on 16 vCPUs, summing to 5.1 min.", "r²SCAN single point, 2 runs (14 atoms): 6 s (36 k-points) and 13 s (162 k-points) on 4 vCPUs (AMD EPYC).", "r²SCAN single point, 2 runs (83 atoms, 6 k-points, spin-polarised): 2.4 to 2.8 min each on 16 vCPUs (AMD EPYC).", "Together these used 4.7 vCPU-hours.", "Its runs, timed or not, include those on the perfect crystal, but not any shared ones behind its element's energy."]}}